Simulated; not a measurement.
{"formula": "SrAlIrO6", "space_group": "P312", "property": "Mössbauer parameters", "of": {"nucleus": "193Ir"}, "method": {"name": "r²SCAN", "program": "dft", "known_error": "These runs use the DFT code's usual PAW data, as the ground state did."}, "notes": ["The hyperfine field rests on the calculated magnetic order, leaves out its orbital and dipolar parts, which can be as large, and isn't given as a value. It has hardly been tested at this nucleus, and may be several times off.", "Spin–orbit coupling is left out, which can move the gradients at and beside Ir. In our tests it moved some heavy elements' by next to nothing, and Bi's in Bi₂Se₃ by over half.", "The gradients are those of the magnetic state, whose order, uneven filling of the orbitals or slight distortion can give a site a gradient or an asymmetry that the structure's symmetry forbids.", "The gradient at Ir depends on how its open d shell is filled, which spin–orbit coupling, left out here, can change. In our tests on four salts of Fe with nearly degenerate d orbitals, the splittings were mostly 1.6 to 3 times too large.", "The remaining notes are on the crystal's structure and ground state.", "Without a U, r²SCAN can turn an insulating oxide or halide with moments into a metal.", "The magnetic orders were compared without spin–orbit coupling, which is strong on Ir, and can change which is lowest.", "r²SCAN can give a metal moments that are too large, or that the real one lacks, and can choose the wrong order."], "caution": "The crystal's structure or ground state is in some doubt; see the notes after the results.", "values": {"sites": {"Ir": {"isomer_shift_mm_per_s": 1.55, "quadrupole_splitting_mm_per_s": 1.72, "Vzz_1e21_V_per_m2": 10.1, "asymmetry": 0.8, "Vzz_axis": "at 20° to its shortest bond (to O)", "contact_hyperfine_field_T": null}}}, "structure": {"cell": {"a": 5.034, "c": 5.405}, "sites": [["Sr", "1a", 0, 0, 0], ["Al", "1d", "1/3", "2/3", 0.5], ["Ir", "1f", "2/3", "1/3", 0.5], ["O", "6l", 0.0004, 0.3786, 0.6941]], "relaxed_in": "r²SCAN", "starting_structure": "a calculated one from the Alexandria database"}, "ground_state": {"method": "r²SCAN", "program": "dft", "energy_above_hull_meV_per_atom": 65, "magnetic_order": "antiferromagnetic"}, "notes_on_the_results": {"notes": ["The parameters are for atoms at rest. Velocities are for the γ ray of 73 keV. The splitting has the sign of eQVzz, for the ground level's tabulated quadrupole moment Q of +751 mb (Stone, IAEA, INDC(NDS)-0833, 2021).", "At Ir the calculation gives a contact hyperfine field of size 57.6 T.", "By Löwdin's projections in the DFT code, Ir's d orbitals hold 6.45 electrons, and dxy + dx²−y² − (dxz + dyz)/2 − dz² is +0.13, with z along the axis of Vzz. These counts move charge from anions to cations, so they compare only between sites with like neighbours, and to about 0.03 electron. A positive imbalance makes Vzz more positive, but uneven p orbitals, which aren't counted, often outweigh it.", "The isomer shift is against Ir metal, from the density at the nucleus by a straight line that is fitted to the measured shifts of 7 sites. So few sites make the known error itself unsure, and five of them are complex ions, which we calculated in salts of our own choice.", "The remaining notes are on the crystal's structure and ground state.", "In its magnetic order, a distortion strains the crystal by up to 0.7% and shifts atoms by up to 0.02 Å, which is averaged out in the structure that is given.", "We don't give the band gap with spin–orbit coupling, which is in doubt."]}, "run_times": {"this_property": ["r²SCAN single point with electric field gradients (18 atoms, 864 k-points, spin-polarised): 2.4 min on 16 vCPUs (Intel Xeon).", "r²SCAN single point with electric field gradients on a coarser k-mesh as a check (18 atoms, 360 k-points, spin-polarised): 30 s on 16 vCPUs (Intel Xeon).", "r²SCAN single point (18 atoms, 360 k-points, spin-polarised): 58 s on 16 vCPUs (AMD EPYC).", "Together these used 61 vCPU-minutes."]}}